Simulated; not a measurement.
{"series": "Capture at the levels of Mg_Al–Y_Al in wurtzite AlN", "what_changes": "the charge", "about": "These values are gathered from the members' own records, and the series may have further members that aren't given here. A pair of members is compared in the methods that have both. The methods disagree on it if two put it in opposite orders, each by more than any stated margin, and it's otherwise too close to tell if one is within that margin. Signs are counted likewise. A percentage is null where the mean size is within the margin. Agreement between methods doesn't show that they're right.", "quantities": [{"quantity": "the level above the valence band, in eV", "methods_and_checks": ["DFT, in supercells of 120 to 224 sites, with the screened hybrid HSE06, r²SCAN with 1/ε∞ of exact exchange (DD-r²SCAN), the middle-range hybrid HISS and plain r²SCAN. Each has its own band edges and its own curves, along the line between the two charges' minima. A small v is a vacancy. HSE06's levels passed their lab check, missing 55 measured ones, mostly in Si, Ge and GaN, by 0.13 eV on average (10% of the gap), while HISS's and r²SCAN's failed it. HSE06's differences within a host missed by 0.14 eV, nearly their own mean size, its only three in oxides were about 0.4 eV too shallow, and no gate oxide or silicon nitride was checked."], "members": [{"member": "(+1/0)", "note": "It's outside the gap in r²SCAN.", "HSE06": 0.09, "DD-r²SCAN": 0.58, "HISS": 0.48, "r²SCAN": -0.25}, {"member": "(0/-1)", "HSE06": 0.95, "DD-r²SCAN": 1.48, "HISS": 1.37, "r²SCAN": 0.55}], "agreement": {"margin": 0.03, "all methods": {"on_each_pair's_order": {"disagree": 0}}, "DD-r²SCAN against HSE06": {"on_each_member's_sign": {"agree": 2, "disagree": 0}, "on_each_pair's_order": {"disagree": 0}, "mean_difference": 0.51, "mean_absolute_difference_as_percent_of_the_mean_size": 98.1, "mean_absolute_difference_in_changes_between_members_as_percent_of_their_mean_size": 4.7}, "HISS against HSE06": {"on_each_member's_sign": {"agree": 2, "disagree": 0}, "on_each_pair's_order": {"disagree": 0}, "mean_difference": 0.405, "mean_absolute_difference_as_percent_of_the_mean_size": 77.9, "mean_absolute_difference_in_changes_between_members_as_percent_of_their_mean_size": 3.5}, "r²SCAN against HSE06": {"on_each_pair's_order": {"disagree": 0}, "mean_difference": -0.37, "mean_absolute_difference_as_percent_of_the_mean_size": 71.2, "mean_absolute_difference_in_changes_between_members_as_percent_of_their_mean_size": 7.0}}}, {"quantity": "the mean of the two charges' relaxation energies, in eV", "methods_and_checks": ["DFT, in supercells of 120 to 224 sites, with the screened hybrid HSE06, r²SCAN with 1/ε∞ of exact exchange (DD-r²SCAN), the middle-range hybrid HISS and plain r²SCAN. Each has its own band edges and its own curves, along the line between the two charges' minima. A small v is a vacancy. These missed their lab check: 20 in HSE06, mostly in GaN, were too large by 0.17 eV on average (53% of their mean), as an offset and not a factor, though changes within a host were good to 28%."], "members": [{"member": "(+1/0)", "note": "HSE06's and r²SCAN's rest on an extended curve.", "HSE06": 0.64, "DD-r²SCAN": 0.79, "HISS": 0.9, "r²SCAN": 0.3}, {"member": "(0/-1)", "HSE06": 0.7, "DD-r²SCAN": 0.8, "HISS": 0.86, "r²SCAN": 0.52}], "agreement": {"margin": 0.03, "all methods": {"on_each_member's_sign": {"agree": 2, "disagree": 0}, "on_each_pair's_order": {"agree": 0}}, "DD-r²SCAN against HSE06": {"on_each_member's_sign": {"agree": 2, "disagree": 0}, "on_each_pair's_order": {"agree": 0, "disagree": 0}, "mean_difference": 0.125, "mean_absolute_difference_as_percent_of_the_mean_size": 18.7, "mean_absolute_difference_in_changes_between_members_as_percent_of_their_mean_size": 83.3}, "HISS against HSE06": {"on_each_member's_sign": {"agree": 2, "disagree": 0}, "on_each_pair's_order": {"agree": 0}, "mean_absolute_difference_as_percent_of_the_mean_size": 31.3, "mean_absolute_difference_in_changes_between_members_as_percent_of_their_mean_size": 166.7}, "r²SCAN against HSE06": {"on_each_member's_sign": {"agree": 2, "disagree": 0}, "on_each_pair's_order": {"disagree": 0}, "mean_difference": -0.26, "mean_absolute_difference_as_percent_of_the_mean_size": 38.8, "mean_absolute_difference_in_changes_between_members_as_percent_of_their_mean_size": 266.7}}}, {"quantity": "the classical barrier to capturing a hole, in eV, where the level is in the gap and the curves give one under 2.5", "methods_and_checks": ["DFT, in supercells of 120 to 224 sites, with the screened hybrid HSE06, r²SCAN with 1/ε∞ of exact exchange (DD-r²SCAN), the middle-range hybrid HISS and plain r²SCAN. Each has its own band edges and its own curves, along the line between the two charges' minima. A small v is a vacancy. These missed their lab check: half of 16 in HSE06 were 0.12 to 2.3 eV where the measured activation energy is under 0.09, so a high one doesn't show that the real capture is slow."], "members": [{"member": "(+1/0)", "note": "DD-r²SCAN's rests on an extended curve.", "DD-r²SCAN": 0.01, "HISS": 0.05}, {"member": "(0/-1)", "note": "HSE06's, DD-r²SCAN's, HISS's and r²SCAN's rest on an extended curve.", "HSE06": 0.05, "r²SCAN": 0.01}]}]}